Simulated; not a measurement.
{"formula": "MgS", "space_group": "Fm-3m", "property": "the optical frequencies, with the atoms that move in each", "method": {"name": "lattice dynamics at Γ, starting from the crystal as relaxed in PBE0", "program": "our DFT code", "run_in": "PBE0", "as_run": ["Our DFT code calculated the vibrations at Γ by perturbation theory in PBE0, for the relaxed crystal."], "in_general": "The harmonic frequencies at the zone centre of the primitive cell are calculated in the ground state's own method and magnetic order, for a metal or an insulator. They leave out the longitudinal shift, anharmonicity and the rest of the zone, so they can't show that a crystal is stable. Against 15 or more crystals' measurements, r²SCAN's and HSE06's highest frequency was typically 2 or 3% off, more if soft. Our DFT code gives the force constants, or VASP the forces on displaced atoms, from which our own scripts take them. The scripts impose the crystal's symmetry and the acoustic sum rule, and find the modes."}, "notes": ["Our DFT code calculated the vibrations at Γ by perturbation theory in PBE0, for the relaxed crystal."], "structure": {"cell": {"a": 5.197}, "sites": [["Mg", "4a", 0, 0, 0], ["S", "4b", 0.5, 0.5, 0.5]], "relaxed_in": "PBE0", "starting_structure": "a measured one from the Crystallography Open Database"}, "values": {"lowest_optical_vibration_at_Γ_in_cm⁻¹": 233, "highest_vibration_at_Γ_without_the_longitudinal_shift_in_cm⁻¹": 233}, "notes_on_the_results": {"notes": ["Optical vibrations at Γ in cm⁻¹: 233 (×3). Its kinetic energy is 57% Mg and 43% S. In a polar crystal these are the transverse frequencies.", "Each element's frequency in cm⁻¹, if one of its atoms moved in every primitive cell, all in step, with the other atoms held, as a root mean square over sites and directions: Mg 176 and S 153. That leaves out the forces between an atom and its own copies, the nearest 3.7 Å away, so an atom that moved alone could be far faster. The root mean square of all the frequencies at Γ, with the three acoustic ones as zero, is 165 cm⁻¹."]}, "run_times": {"this_calculation": ["Our DFT code, PBE0 DFPT Γ-point phonons with their ground state (2 atoms, 6×6×6 k-mesh): 25 s on 16 vCPUs (Intel Xeon)."]}}